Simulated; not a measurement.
{"property": "hyperfine couplings of a paramagnetic defect, as ESR and ENDOR would see them", "host": "orthorhombic Si₂N₂O", "formula": "Si2N2O", "defect": "a vacancy of N next to a vacancy of Si", "symbol": "v_N–v_Si", "charge": 0, "spin_S": "1/2", "method": "Every coupling is calculated by DFT, and not measured, in the plane-wave PAW program VASP 6.6.1 (a patched build), with the tensors as in Szász, Hornos, Marsman and Gali (Phys. Rev. B 88, 075202). Each is under its method's name: the screened hybrid HSE06; DD-PBE0, an unscreened hybrid with a share of 1/ε∞ = 0.311 of exact exchange (with ε∞ from r²SCAN in our DFT code); the meta-GGA r²SCAN; or the GGA PBEsol. With less exact exchange a trapped carrier tends to spread further. The cell has 160 sites, on r²SCAN's lattice from our DFT code, with the Γ point alone, a cutoff of 400 eV and the PAW files N, O and Si_GW. The starting structure and the spin came from an earlier search over sites, shapes and spins, in r²SCAN and HSE06 in our DFT code. HSE06 relaxed it at that spin, aiming at forces under 0.05 eV/Å. Each method was then made self-consistent at that one structure and spin, from HSE06's orbitals. The contact term includes VASP's perturbative term for the core's polarisation at N and O, which VASP finds with a GGA's potential in every method. It leaves out the frozen core's polarisation at Si. The calculation is scalar-relativistic, with no spin–orbit coupling, and so has no g shift and no orbital term. It has no vibrations either. Nuclear spins, moments and abundances are from EasySpin's table, after Stone (IAEA INDC(NDS)-0658 and 0650).", "lab_check": "For nuclei other than transition-metal guests' own, the method passed its check against 73 measured couplings of 45 centres: HSE06's median error in a coupling's size was 7%, with 65 within 30%. DD-PBE0's was 7%, r²SCAN's 10% and PBEsol's 19%. HSE06's median error in 16 measured quadrupole couplings' sizes was 8%, and 58 of 71 centres had the point group of their source's model. Signs weren't checked, and many of the measured values were read from abstracts or from others' tables. Another 8 measured centres have no finished calculation.", "known_error": "In tests in HSE06 on a few centres, the largest coupling of the atom with the most spin changed by up to 7% in a cell twice as large (5 centres, in SiC, AlN, Si₃N₄ and HfO₂), by up to 3% with a higher cutoff and finer grids (9 centres), and by under 1% when relaxed further (10). In the first two of those tests, weaker couplings changed by up to 11% and 6%. All of those were at the Γ point. For five more centres in smaller cells of InGaZnO₄, In₂O₃ and ZnO, three of them at a mean-value point, the higher cutoff and finer grids changed none by over 4%. In narrower gaps the spin reaches further, and the errors are larger: for Se⁺ in Si, in PBEsol, 512 sites on a mesh changed the nearest Si's coupling by about 20%, and a weaker one by over a factor of two. Each PAW file was tested on a few small radicals or free ions, against all-electron X2C in PySCF in the same functional, with the coupling's operator by our own code. Each isotope below has VASP's error in a for the worst test with s-like spin, and for the worst with pure p or d spin, whose a comes from polarisation alone, where there was such a test. Those errors are percentages of the all-electron HSE06 value, and a positive one lies on the side away from zero. With p or d spin, much of r²SCAN's and PBEsol's difference from HSE06 in a is this error in the core's treatment, so b and the atoms' spins compare the functionals more fairly. The field gradients weren't tested in that way. Quadrupole couplings of B, Zn, Ga, Ge and In may be somewhat off. Searching 61 defects again, with three times the random moves, found a lower state at 7 of their 183 stable charges (4%).", "definitions": "Couplings are for H = S·A·I, with the state's whole spin S, and include the sign of the isotope's magnetic moment. The isotropic part a is the contact term. The axial part b is half of the dipolar principal value of largest size, so an axial tensor has a + 2b along its axis and a − b across it. At g = 2, 28.0 MHz splits a line by 1 mT. Vzz is the electric field gradient's principal value of largest size, and η is |Vxx − Vyy|/|Vzz|. In the methods other than HSE06, b and Vzz are from the principal values whose axes lie nearest to HSE06's. An atom's spin is the net spin, in electrons, of all the space that is nearer to it than to any other atom, so a vacancy's is shared among its neighbours. The parts by angular momentum are those within its PAW sphere, which misses much of a diffuse orbital and can take in some of a neighbour's. Places are in Å from the defect's middle. They and the axes are in the Cartesian frame of the primitive cell below. A small v is a vacancy.", "structure_in_HSE06": {"in_words": "One Si lies between the sites, with 2 O at 1.64 to 1.66 Å and 2 N at 1.76 to 1.80 Å. A 3-fold site of N is empty, 2.50 Å from the Si. A 4-fold site of Si is empty, 1.67 Å from the Si. A 4-fold site of Si is empty, 1.54 Å from the Si. Of the host's other atoms, these have drawn together: Si–Si from 2.94 to 2.43 Å and N–N from 2.79 to 1.56 Å. A host's atom between the sites, with an empty site beside it, has sometimes just swung aside, with its bonds whole.", "atoms_as_element_x_y_z_spin": ["Si 0.67 0.37 0.28 0.00", "N -0.43 0.80 -1.08 0.00", "N -0.33 0.17 -2.50 0.00", "O 1.57 1.52 1.07 0.01", "Si -1.25 -1.62 1.07 0.00", "Si -1.21 -2.99 -0.95 0.00", "O 1.75 -0.55 -0.54 0.00", "N -0.15 -0.39 1.64 0.00", "N -1.08 2.59 1.99 0.86"]}, "spin_on_all_atoms_by_element": {"HSE06": {"N": 0.9, "O": 0.09, "Si": 0.01}, "DD-PBE0": {"N": 0.91, "O": 0.08, "Si": 0.01}, "r²SCAN": {"N": 0.89, "O": 0.1, "Si": 0.01}, "PBEsol": {"N": 0.85, "O": 0.13, "Si": 0.01}}, "isotopes": {"²⁹Si": {"I": "1/2", "γ/2π_MHz/T": -8.465, "natural_abundance_percent": 4.6832, "tests_on_radicals": {"with s-like spin": {"all_electron_a_in_HSE06_MHz": -416, "VASP's_error_percent": {"HSE06": 1, "r²SCAN": -5, "PBEsol": 2}}, "with pure p spin": {"all_electron_a_in_HSE06_MHz": -145, "VASP's_error_percent": {"HSE06": 3, "r²SCAN": -15, "PBEsol": 8}}, "VASP's_error_in_b_in_HSE06_percent": -1}}, "¹⁴N": {"I": "1", "γ/2π_MHz/T": 3.078, "Q_barn": 0.02044, "natural_abundance_percent": 99.632, "tests_on_radicals": {"with s-like spin": {"all_electron_a_in_HSE06_MHz": 127, "VASP's_error_percent": {"HSE06": 2, "r²SCAN": 13, "PBEsol": 5}}, "with pure p spin": {"all_electron_a_in_HSE06_MHz": 26.2, "VASP's_error_percent": {"HSE06": 6, "r²SCAN": 67, "PBEsol": 22}}, "VASP's_error_in_b_in_HSE06_percent": 3}}, "¹⁷O": {"I": "5/2", "γ/2π_MHz/T": -5.774, "Q_barn": -0.0256, "natural_abundance_percent": 0.038, "tests_on_radicals": {"with s-like spin": {"all_electron_a_in_HSE06_MHz": -275, "VASP's_error_percent": {"HSE06": 3, "r²SCAN": 15, "PBEsol": 6}}, "with pure p spin": {"all_electron_a_in_HSE06_MHz": -58.8, "VASP's_error_percent": {"HSE06": 5, "r²SCAN": 69, "PBEsol": 19}}, "VASP's_error_in_b_in_HSE06_percent": 2}}}, "about_the_shells": "No symmetry was imposed on the runs. The approximate point group has those of the crystal's operations that keep the nearby atoms within 0.07 Å (0.2 Å in a flexible network, if its bonds match), and the main spins and their couplings within 15%, in HSE06 or on a mesh if one was run. Spins and tensors are averaged over it, since the supercell and its k-point often have less symmetry than the defect. Where they split like nuclei by more than that, the group found is too low. A shell is the nuclei of one element that lie about as far from the defect's middle and whose principal values match within about 5% of the largest, by symmetry or by chance. Its values are their mean, and its place, neighbours and axis are those of one of them. Only the defect's own atoms, those with the most spin and the most strongly coupled are given, and none that lies nearly as close to the defect's image in the next cell. The values are for one frozen structure, whose spin can be gathered on fewer atoms than ESR finds. A real centre that hops or tunnels between like distortions shows their average, and one on another of the host's sites may differ.", "approximate_point_group": "C1", "shells": [{"nucleus": "²⁹Si", "count": 1, "role": "the defect's own", "place_Å": "0.67 0.37 0.28", "from_the_nearest_atom_with_the_most_spin_Å": 3.3, "neighbours": "2 O at 1.64 to 1.66 Å and 2 N at 1.76 to 1.80 Å", "spin_on_each_atom": {"HSE06": -0.001, "DD-PBE0": -0.001, "r²SCAN": -0.001, "PBEsol": 0.0}, "isotropic_a_MHz": {"HSE06": 0.22, "DD-PBE0": 0.21, "r²SCAN": 0.35, "PBEsol": 0.39}, "axial_b_MHz": {"HSE06": -0.36, "DD-PBE0": -0.37, "r²SCAN": -0.35, "PBEsol": -0.31}, "principal_values_in_HSE06_MHz": [0.64, 0.53, -0.5], "axis_of_b_in_HSE06": "-0.47 0.68 0.56"}, {"nucleus": "¹⁴N", "count": 1, "role": "the one with the most spin in HSE06", "place_Å": "-1.08 2.59 1.99", "neighbours": "2 Si at 1.71 to 1.72 Å", "spin_on_each_atom": {"HSE06": 0.857, "DD-PBE0": 0.87, "r²SCAN": 0.834, "PBEsol": 0.754}, "spin_in_its_sphere_in_HSE06": {"s": 0.019, "p": 0.538}, "isotropic_a_MHz": {"HSE06": 24.7, "DD-PBE0": 25.8, "r²SCAN": 49.2, "PBEsol": 18.7}, "core's_part_of_a_in_HSE06_MHz": -38.7, "axial_b_MHz": {"HSE06": 39.3, "DD-PBE0": 39.7, "r²SCAN": 38.9, "PBEsol": 34.4}, "principal_values_in_HSE06_MHz": [103, -15.0, -14.3], "axis_of_b_in_HSE06": "1.00 -0.03 -0.01", "quadrupole_coupling_eQVzz/h_MHz": {"HSE06": 5.43, "DD-PBE0": 5.5, "r²SCAN": 5.27, "PBEsol": 4.66}, "η_in_HSE06": 0.39}, {"nucleus": "²⁹Si", "count": 2, "place_Å": "-1.22 4.13 1.22", "from_the_nearest_atom_with_the_most_spin_Å": 1.72, "neighbours": "1 O at 1.63 Å and 3 N at 1.72 to 1.73 Å", "spin_on_each_atom": {"HSE06": 0.006, "DD-PBE0": 0.006, "r²SCAN": 0.002, "PBEsol": 0.005}, "spin_in_its_sphere_in_HSE06": {"s": -0.004, "p": -0.007, "d": 0.007}, "isotropic_a_MHz": {"HSE06": 31.2, "DD-PBE0": 32.2, "r²SCAN": 32.8, "PBEsol": 27.8}, "axial_b_MHz": {"HSE06": -0.66, "DD-PBE0": -0.65, "r²SCAN": -0.61, "PBEsol": -0.77}, "principal_values_in_HSE06_MHz": [32.2, 31.6, 29.9], "axis_of_b_in_HSE06": "0.52 0.83 -0.20"}, {"nucleus": "¹⁷O", "count": 1, "place_Å": "-2.79 4.48 1.42", "from_the_nearest_atom_with_the_most_spin_Å": 2.62, "neighbours": "2 Si at 1.63 Å", "spin_on_each_atom": {"HSE06": 0.041, "DD-PBE0": 0.037, "r²SCAN": 0.048, "PBEsol": 0.06}, "spin_in_its_sphere_in_HSE06": {"s": 0.001, "p": 0.036}, "isotropic_a_MHz": {"HSE06": -7.17, "DD-PBE0": -8.03, "r²SCAN": -8.56, "PBEsol": -2.95}, "core's_part_of_a_in_HSE06_MHz": 6.09, "axial_b_MHz": {"HSE06": -7.66, "DD-PBE0": -7.2, "r²SCAN": -8.88, "PBEsol": -10.3}, "principal_values_in_HSE06_MHz": [-22.5, 0.5, 0.47], "axis_of_b_in_HSE06": "-0.36 0.88 -0.30", "quadrupole_coupling_eQVzz/h_MHz": {"HSE06": -5.25, "DD-PBE0": -5.31, "r²SCAN": -4.94, "PBEsol": -4.78}, "η_in_HSE06": 0.18}, {"nucleus": "¹⁷O", "count": 1, "place_Å": "-2.82 2.17 3.97", "from_the_nearest_atom_with_the_most_spin_Å": 2.67, "neighbours": "2 Si at 1.62 to 1.63 Å", "spin_on_each_atom": {"HSE06": 0.034, "DD-PBE0": 0.031, "r²SCAN": 0.039, "PBEsol": 0.049}, "spin_in_its_sphere_in_HSE06": {"s": 0.001, "p": 0.029}, "isotropic_a_MHz": {"HSE06": -5.81, "DD-PBE0": -6.52, "r²SCAN": -6.87, "PBEsol": -2.34}, "core's_part_of_a_in_HSE06_MHz": 5.01, "axial_b_MHz": {"HSE06": -6.38, "DD-PBE0": -6.01, "r²SCAN": -7.43, "PBEsol": -8.57}, "principal_values_in_HSE06_MHz": [-18.6, 0.59, 0.55], "axis_of_b_in_HSE06": "-0.36 -0.24 0.90", "quadrupole_coupling_eQVzz/h_MHz": {"HSE06": -5.17, "DD-PBE0": -5.23, "r²SCAN": -4.87, "PBEsol": -4.72}, "η_in_HSE06": 0.24}, {"nucleus": "¹⁷O", "count": 1, "place_Å": "1.57 1.52 1.07", "from_the_nearest_atom_with_the_most_spin_Å": 3.0, "neighbours": "2 Si at 1.66 Å", "spin_on_each_atom": {"HSE06": 0.011, "DD-PBE0": 0.01, "r²SCAN": 0.013, "PBEsol": 0.015}, "spin_in_its_sphere_in_HSE06": {"s": 0.001, "p": 0.007}, "isotropic_a_MHz": {"HSE06": -7.36, "DD-PBE0": -7.32, "r²SCAN": -8.97, "PBEsol": -7.2}, "core's_part_of_a_in_HSE06_MHz": 1.1, "axial_b_MHz": {"HSE06": -1.75, "DD-PBE0": -1.65, "r²SCAN": -2.14, "PBEsol": -2.33}, "principal_values_in_HSE06_MHz": [-10.9, -5.62, -5.61], "axis_of_b_in_HSE06": "0.73 -0.51 -0.46", "quadrupole_coupling_eQVzz/h_MHz": {"HSE06": -5.57, "DD-PBE0": -5.62, "r²SCAN": -5.39, "PBEsol": -5.26}, "η_in_HSE06": 0.45}, {"nucleus": "²⁹Si", "count": 1, "place_Å": "0.09 5.19 -1.18", "from_the_nearest_atom_with_the_most_spin_Å": 4.26, "neighbours": "1 O at 1.62 Å and 3 N at 1.72 to 1.74 Å", "spin_on_each_atom": {"HSE06": 0.0, "DD-PBE0": 0.0, "r²SCAN": 0.0, "PBEsol": 0.0}, "isotropic_a_MHz": {"HSE06": 1.76, "DD-PBE0": 1.74, "r²SCAN": 2.26, "PBEsol": 2.1}, "axial_b_MHz": {"HSE06": -0.16, "DD-PBE0": -0.17, "r²SCAN": -0.16, "PBEsol": -0.15}, "principal_values_in_HSE06_MHz": [2.0, 1.84, 1.43], "axis_of_b_in_HSE06": "-0.09 -0.44 0.89"}, {"nucleus": "²⁹Si", "count": 1, "place_Å": "-4.37 4.13 1.27", "from_the_nearest_atom_with_the_most_spin_Å": 3.71, "neighbours": "1 O at 1.63 Å and 3 N at 1.72 to 1.73 Å", "spin_on_each_atom": {"HSE06": 0.001, "DD-PBE0": 0.0, "r²SCAN": 0.001, "PBEsol": 0.001}, "isotropic_a_MHz": {"HSE06": 1.46, "DD-PBE0": 1.42, "r²SCAN": 1.87, "PBEsol": 1.86}, "axial_b_MHz": {"HSE06": -0.26, "DD-PBE0": -0.26, "r²SCAN": -0.26, "PBEsol": -0.26}, "principal_values_in_HSE06_MHz": [1.9, 1.54, 0.94], "axis_of_b_in_HSE06": "0.85 -0.47 0.26"}], "agreement_between_methods": {"about": "Each is against HSE06. The overlap is 1 − Σ|s − s′|/Σ(|s| + |s′|) over all atoms, and is 1 where their spins are the same. The counts and the mean are over the shells above that have a principal value of 5 MHz or more in HSE06, and the mean is of the changes' sizes, in the principal value whose axis lies nearest to that of HSE06's largest.", "DD-PBE0": {"overlap_of_the_atoms'_spins": 0.99, "shells_with_the_same_sign_of_a": "5 of 5", "same_strongest_shell": true, "mean_change_in_the_largest_principal_value_percent": 2}, "r²SCAN": {"overlap_of_the_atoms'_spins": 0.97, "shells_with_the_same_sign_of_a": "5 of 5", "same_strongest_shell": true, "mean_change_in_the_largest_principal_value_percent": 17}, "PBEsol": {"overlap_of_the_atoms'_spins": 0.89, "shells_with_the_same_sign_of_a": "5 of 5", "same_strongest_shell": true, "mean_change_in_the_largest_principal_value_percent": 9}}, "host_crystal": {"space_group": "Cmc2_1", "primitive_cell_Å": ["0.0000 0.0000 4.8559", "4.4423 2.7505 0.0000", "-4.4423 2.7505 0.0000"], "supercell_matrix": [[-2, 2, 1], [-2, -2, -1], [0, -2, 1]], "nearest_image_Å": 13.5}, "run_times": ["a rough start in PBEsol or PBEsol+U, an HSE06 relaxation, and the couplings in HSE06 and then in the three other methods, in VASP (158 atoms): 3,834 s on 16 vCPUs (AMD EPYC)."]}